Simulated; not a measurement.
{"property": "how strain changes a hop's barrier", "host": "fcc Ir", "formula": "Ir", "defect": "Al on a site of Ir paired with a vacancy of Ir", "symbol": "Al_Ir–v_Ir", "method": "Plane-wave PAW DFT, in a supercell of 108 sites with 4×4×4 k-points, Methfessel–Paxton smearing of 0.2 eV and the defect's own symmetry, at 0 K and without vibrations, dispersion or spin–orbit coupling. The starts are the lowest form and the highest saddle of the lowest path for long-range travel that a search with elastic bands had found in r²SCAN, without strain and with an older build. That path keeps the vacancy within 3.9 Å of the guest. PBEsol relaxed the atoms to 0.005 eV/Å without strain, and to 0.01 at each strain of the series. The saddle, to twice those forces, came from a minimum-mode search on 2×2×2 k-points that tested its curvature and order once but not its ends, and was mostly followed by relaxations across that mode and our own Newton steps along it. r²SCAN and RPBE each moved the atoms again, without strain. Each method has its own lattice and elastic constants, and its cutoff's middle is 390 eV in PBEsol, 570 eV in r²SCAN and 390 eV in RPBE. Each relaxed cell was searched for lower electronic states of that symmetry. A strained one starts from the unstrained structure and magnetic order, so another form may come lower under strain. Dipoles come from the stress less the perfect supercell's, averaged over the defect's own symmetry.", "known_error": "This kind missed its check against measurements. The main methods missed five measured migration volumes, all small and four of them in metals, by 93% of their mean size on average, and one in its sign. PBEsol came within 15% on average of ten activation volumes of diffusion in Cu, Ag, Au and Al, but those are mostly the vacancy's formation. Five interstitials' anisotropies at rest in bcc metals came within 4% on average, though four were measured only as one range. No compound or saddle's anisotropy was checked. The k-mesh suits the barrier and the migration volume, in which its error mostly cancels, but is coarse for each state's own relaxation volume and dipole. ", "definitions": "Strain and stress are positive in tension. The conventional cell's a lies along x and its b in the plane of x and y, and tensors are listed as xx, yy, zz, yz, xz and xy. The elastic dipole is minus the formation energy's slope in the strain, with the atoms' chemical potentials fixed. The relaxation volume is that energy's slope in the pressure, where 1 Å³ is 6.24 meV/GPa. It's the crystal's change of volume at a fixed number of sites. An atom's listed neighbours are only its nearest, and may leave out bonds that are over about a tenth longer. So these volumes and the series leave out the new site that a vacancy's atom may take elsewhere, which its formation volume and enthalpy would include. The barrier is the saddle's energy over the lowest form's, which needn't lie beside it, and leaves out the defect's formation. The migration dipole is the saddle's less the mean over the lowest form's orientations, and a positive migration volume means that pressure raises the barrier. Under biaxial strain the crystal is a film on the named plane with a free face, and under uniaxial stress a bar along the named direction with free sides, both by linear elasticity. Slopes are for the printed orientation under each equivalent plane or direction. The series takes at each sign the one that lowers the energy most, as if the defect could turn, and does so for the form and the saddle separately, so it gives the easiest copy of this hop, which needn't be enough for long-range travel. The barrier's slopes hold only while a strain splits the lowest form's orientations by less than kT.", "notes": ["The series changes the barrier by more than the margin at which the search met another form. No such rival was strained, so at the larger strains this needn't be the barrier to travel."], "host_crystal": {"space_group": "Fm-3m", "a_b_c_Å": {"PBEsol": [3.83, 3.83, 3.83], "r²SCAN": [3.845, 3.845, 3.845], "RPBE": [3.886, 3.886, 3.886]}, "volume_per_atom_Å3": {"PBEsol": 14.05, "r²SCAN": 14.21, "RPBE": 14.67}, "bulk_modulus_GPa": {"PBEsol": 387, "r²SCAN": 378, "RPBE": 332}, "elastic_constants_in_PBEsol_GPa": {"C11": 649, "C12": 257, "C44": 286}}, "lowest_form": {"structure_in_PBEsol": {"point_group_within_0.04_Å": "mm2", "in_words": "One Al has 11 Ir at 2.64 to 2.82 Å, and lies on a site of Ir, which in the perfect crystal has 12 neighbours at a mean 2.71 Å. A site of Ir, which in the perfect crystal has 12 neighbours at a mean 2.71 Å, is empty, with 1 Al at 2.58 Å and 11 Ir at 2.66 to 2.69 Å from its middle.", "nearest_atoms_Å": ["Al -0.91 -0.91 0.00", "Ir 0.91 -0.98 1.91", "Ir -0.98 0.91 1.91", "Ir 0.91 -0.98 -1.91", "Ir -0.98 0.91 -1.91", "Ir -0.97 2.79 0.00", "Ir 2.79 -0.97 0.00", "Ir 0.92 2.80 1.89", "Ir 2.80 2.80 0.00", "Ir 2.80 0.92 1.89", "Ir 0.92 2.80 -1.89", "Ir 2.80 0.92 -1.89", "Ir -2.89 0.91 0.00", "Ir 0.91 -2.89 0.00", "Ir -2.91 -1.00 1.91", "Ir -1.00 -2.91 1.91", "Ir -2.91 -1.00 -1.91", "Ir -1.00 -2.91 -1.91", "Ir -2.90 -2.90 0.00"]}, "Bader_charges_and_volumes_in_PBEsol": "Al +2.14 e and 5.0 Å³", "elastic_dipole_eV": {"PBEsol": [-13.5, -13.5, -12.1, 0.0, 0.0, -0.2], "r²SCAN": [-13.6, -13.6, -12.4, 0.0, 0.0, -0.2], "RPBE": [-12.1, -12.1, -10.9, 0.0, 0.0, -0.2]}, "relaxation_volume_Å3": {"PBEsol": -5.4, "r²SCAN": -5.6, "RPBE": -5.6}}, "saddle": {"structure_in_PBEsol": {"point_group_within_0.04_Å": "m", "in_words": "One Al has 10 Ir at 2.41 to 2.75 Å, and lies 0.22 Å from a site of Ir, which in the perfect crystal has 12 neighbours at a mean 2.71 Å. One Ir lies between the sites, with 1 Al at 2.41 Å and 3 Ir at 2.46 to 2.57 Å. A site of Ir, which in the perfect crystal has 12 neighbours at a mean 2.71 Å, is empty, with 10 Ir at 2.60 to 2.82 Å and 1 Al at 2.90 Å from its middle. A second has the same distances.", "nearest_atoms_Å": ["Al -1.56 -0.74 -0.74", "Ir 0.45 0.19 0.19", "Ir -1.47 1.27 1.27", "Ir 2.59 -0.72 -0.72", "Ir -3.29 -2.61 -0.68", "Ir -3.29 -0.68 -2.61", "Ir 2.54 1.25 1.25", "Ir 0.56 -2.49 -0.62", "Ir 0.56 -0.62 -2.49", "Ir 0.56 3.07 1.19", "Ir 0.56 1.19 3.07", "Ir -3.28 1.25 -0.69", "Ir -3.28 -0.69 1.25", "Ir -1.36 -2.60 -2.60", "Ir 0.56 -2.57 3.13", "Ir 0.56 3.13 -2.57", "Ir -1.35 3.14 -0.69", "Ir -1.35 -0.69 3.14", "Ir 2.46 3.14 -0.69", "Ir -1.34 -2.58 1.25"]}, "Bader_charges_and_volumes_in_PBEsol": "Al +2.18 e and 4.4 Å³; Ir -0.35 e and 18.5 Å³", "elastic_dipole_eV": {"PBEsol": [1.6, -12.5, -12.5, -2.3, -2.2, -2.2], "r²SCAN": [1.6, -12.1, -12.1, -2.9, -2.1, -2.1], "RPBE": [2.0, -10.7, -10.7, -2.3, -1.9, -1.9]}, "relaxation_volume_Å3": {"PBEsol": -3.2, "r²SCAN": -3.2, "RPBE": -3.1}}, "hop": {"largest_moves_between_its_ends": "Ir by (0.0, 1.9, -1.9) Å", "barrier_eV": {"PBEsol": 2.52, "r²SCAN": 2.39, "RPBE": 2.25}, "migration_dipole_eV": {"PBEsol": [14.6, 0.5, 0.5, -2.3, -2.2, -2.2], "r²SCAN": [14.9, 1.1, 1.1, -2.9, -2.1, -2.1], "RPBE": [13.7, 0.9, 0.9, -2.3, -1.9, -1.9]}, "migration_volume_Å3": {"PBEsol": 2.2, "r²SCAN": 2.4, "RPBE": 2.5}, "slopes_of_the_barrier": {"meV_per_%_of_biaxial_strain": {"(1 1 1)": {"PBEsol": -144, "r²SCAN": -156, "RPBE": -139}, "(1 -1 -1)": {"PBEsol": -57, "r²SCAN": -71, "RPBE": -62}, "(1 1 -1), (1 -1 1)": {"PBEsol": -54, "r²SCAN": -56, "RPBE": -55}}, "meV_per_%_of_strain_under_uniaxial_stress": {"[1 0 0]": {"PBEsol": -144, "r²SCAN": -143, "RPBE": -132}, "[0 1 0], [0 0 1]": {"PBEsol": 38, "r²SCAN": 34, "RPBE": 31}}}, "classical_rates_with_an_assumed_prefactor_of_1e13_per_s": {"at_400_°C": {"log10_of_hops_per_s": {"PBEsol": -5.9, "r²SCAN": -4.9, "RPBE": -3.9}, "factor_at_1_GPa_of_pressure": {"PBEsol": 0.79, "r²SCAN": 0.77, "RPBE": 0.76}, "range_of_the_methods_in_decades": 2.0}}}, "agreement_of_the_methods": "Each of the defect's volumes and slopes has 3 methods. Of the 8 that aren't close to zero, they agree on every sign, and their range is a median 9% of the largest size.", "series_in_PBEsol": {"hydrostatic_pressure": {"volume_change_%": [-1.5, 0.0, 1.5], "pressure_GPa": [6.04, 0.0, -5.57], "lowest_form": {"mean_distance_from_Al_to_its_11_nearest_Ir_Å": [2.694, 2.711, 2.728], "mean_distance_from_an_empty_site_of_Ir_to_its_neighbours_Å": [2.653, 2.67, 2.688]}, "saddle": {"mean_distance_from_Al_to_its_6_nearest_Ir_Å": [2.552, 2.566, 2.581], "mean_distance_from_an_empty_site_of_Ir_to_its_neighbours_less_any_that_has_left_its_site_Å": [2.707, 2.724, 2.74]}, "barrier_eV": [2.598, 2.52, 2.442]}, "biaxial_strain_on_(1 1 1)_unless_another_is_named": {"strain_%": [-2.0, -1.0, 0.0, 1.0, 2.0], "stress_GPa": [-19.63, -9.21, 0.0, 8.11, 15.22], "volume_change_per_unit_strain": 1.49, "lowest_form": {"plane": ["(1 -1 -1)", "(1 -1 -1)", null, "(1 1 1)", "(1 1 1)"], "mean_distance_from_Al_to_its_11_nearest_Ir_Å": [2.681, 2.696, 2.711, 2.73, 2.751], "mean_distance_from_an_empty_site_of_Ir_to_its_neighbours_Å": [2.636, 2.653, 2.67, 2.687, 2.706]}, "saddle": {"plane": ["(1 1 -1)", "(1 1 -1)", null, "(1 1 1)", "(1 1 1)"], "mean_distance_from_Al_to_its_6_nearest_Ir_Å": [2.54, 2.554, 2.566, 2.577, 2.588], "mean_distance_from_an_empty_site_of_Ir_to_its_neighbours_less_any_that_has_left_its_site_Å": [2.69, 2.707, 2.724, 2.739, 2.755]}, "barrier_eV": [2.577, 2.563, 2.52, 2.374, 2.22]}, "uniaxial_stress_along_[1 0 0]_unless_another_is_named": {"strain_%": [-1.0, 0.0, 1.0], "stress_GPa": [-5.1, 0.0, 4.96], "volume_change_per_unit_strain": 0.43, "lowest_form": {"direction": ["[1 0 0]", null, "[0 0 1]"], "mean_distance_from_Al_to_its_11_nearest_Ir_Å": [2.708, 2.711, 2.72], "mean_distance_from_an_empty_site_of_Ir_to_its_neighbours_Å": [2.665, 2.67, 2.675]}, "saddle": {"direction": ["[0 1 0]", null, "[1 0 0]"], "mean_distance_from_Al_to_its_6_nearest_Ir_Å": [2.567, 2.566, 2.581], "mean_distance_from_an_empty_site_of_Ir_to_its_neighbours_less_any_that_has_left_its_site_Å": [2.718, 2.724, 2.728]}, "barrier_eV": [2.479, 2.52, 2.387]}}, "run_times": ["PBEsol relaxation and search for lower states of the perfect supercell, in the DFT code (108 atoms): 64 s on 32 vCPUs (AMD EPYC).", "PBEsol relaxation and search for lower states, in the DFT code (107 atoms): 406 s on 32 vCPUs (AMD EPYC).", "PBEsol relaxations and searches for lower states under strain of the perfect supercell, in the DFT code, 7 runs (108 atoms): 132 to 537 s each on 32 vCPUs (AMD EPYC).", "PBEsol relaxations and searches for lower states under strain, in the DFT code, 3 runs (107 atoms): 858 to 2,463 s each on 32 vCPUs (AMD EPYC).", "PBEsol saddle search, in the DFT code (107 atoms): 538 s on 32 vCPUs (AMD EPYC).", "PBEsol saddle search and search for lower states, in the DFT code (107 atoms): 677 s on 32 vCPUs (AMD EPYC).", "PBEsol saddle searches and searches for lower states under strain, in the DFT code, 3 runs (107 atoms): 1,303 to 2,616 s each on 32 vCPUs (AMD EPYC).", "r²SCAN relaxation and search for lower states of the perfect supercell, in the DFT code (108 atoms): 136 s on 32 vCPUs (AMD EPYC).", "r²SCAN relaxation and search for lower states, in the DFT code (107 atoms): 917 s on 32 vCPUs (AMD EPYC).", "r²SCAN saddle search and search for lower states, in the DFT code (107 atoms): 2,593 s on 32 vCPUs (AMD EPYC).", "RPBE relaxation and search for lower states of the perfect supercell, in the DFT code (108 atoms): 66 s on 32 vCPUs (AMD EPYC).", "RPBE relaxation and search for lower states, in the DFT code (107 atoms): 346 s on 32 vCPUs (AMD EPYC).", "RPBE saddle search and search for lower states, in the DFT code (107 atoms): 630 s on 32 vCPUs (AMD EPYC)."]}